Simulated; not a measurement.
{"formula": "Tl3Sr2UTe6", "space_group": "C2/m", "property": "band gap", "method": {"name": "HSE06, without phonons or spin–orbit coupling", "program": "dft", "known_error": "We have no test on such magnets, and in our tests on four magnetic dioxides of actinides HSE06 missed the measured gap by 0.3 eV on average."}, "notes": ["Whether the gap is direct is judged in the zone of the magnetic cell, which is twice as large as the crystal's primitive cell and folds its bands.", "Spin–orbit coupling, which is left out, splits a partly filled f shell, and may change this gap markedly.", "The remaining notes are on the crystal's structure and ground state.", "A partly filled 5f shell has several states in r²SCAN, and a calculation can end in one that is up to 0.1 eV per atom above the lowest, with another gap and another ranking of the magnetic orders.", "The ground state's moments on uranium are the spins alone, without the orbital moments that spin–orbit coupling brings. The real moments on uranium, and their order, may be quite different, or they may vanish.", "r²SCAN+rVV10 can choose the wrong magnetic order, or give one to a crystal that really has none."], "caution": "The crystal's structure or ground state is in some doubt; see the notes after the results.", "structure": {"cell": {"a": 8.012, "b": 13.77, "c": 8.375, "beta": 108.32}, "sites": [["Tl", "2a", 0, 0, 0], ["Tl", "4g", 0, 0.3282, 0], ["Sr", "4h", 0, 0.165, 0.5], ["U", "2d", 0, 0.5, 0.5], ["Te", "4i", 0.2736, 0, 0.7314], ["Te", "8j", 0.2263, 0.3474, 0.7216]], "relaxed_in": "r²SCAN+rVV10", "starting_structure": "a calculated one from the Alexandria database"}, "values": {"band_gap_eV": 0.72, "gap_type": "indirect", "least_direct_gap_eV": 0.84, "band_gap_with_spin_orbit_eV": null}, "ground_state": {"method": "r²SCAN+rVV10", "program": "dft", "energy_above_hull_meV_per_atom": 18, "band_gap_eV": 0.68, "band_gap_with_spin_orbit_eV": 0.68, "magnetic_order": "antiferromagnetic"}, "notes_on_the_results": {"notes": ["HSE06 with spin–orbit coupling isn't set up here for magnets. The change that the coupling makes in r²SCAN+rVV10 would leave a gap of 0.72 eV, but what it does to this partly filled shell there needn't hold in HSE06.", "The remaining notes are on the crystal's structure and ground state.", "The ground state's band edges weren't searched for again with spin–orbit coupling, so its gap with that may be too wide."]}, "run_times": {"this_property": ["HSE06 single point with band energies, 2 runs (24 atoms, 12 k-points, bands at 7 k-points, spin-polarised): 15 to 26 min each on 32 vCPUs.", "PBEsol+U single point, 2 runs (24 atoms, 4 k-points, spin-polarised): 30 s to 3.7 min each on 4 vCPUs (Intel Xeon).", "PBEsol+U search for the lowest filling of the orbitals (24 atoms, 4 k-points, spin-polarised, light settings): 9.0 min on 4 vCPUs (Intel Xeon).", "Together these used 23 vCPU-hours."]}}